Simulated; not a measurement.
{"formula": "AgCd2GaSe4", "space_group": "Cm", "property": "orbital make-up of the electronic states", "method": {"name": "r²SCAN+rVV10, with Löwdin's projections of the states", "program": "our DFT code", "known_error": "In our tests on 61 crystals, our DFT code and VASP agreed within 0.05 eV on a centre and 1 point on a share nine times in ten, but another choice of orbitals often changes a share by 10 to 60% of itself, and typically moves a centre by 0.1 eV, or by 0.3 for an early metal's d and 0.7 for a metal's p."}, "notes": ["Our DFT code projects the states on free atoms' orbitals, made orthogonal by Löwdin's method, and our own script averages over energy, so counts and shares are approximate.", "A shell's centre is the mean energy of the middle 80% of its filled states, over all its element's atoms, and its marks are the means around their 10% and 90% points. Its count includes its share of the bonds, so a formally empty shell has one too.", "In our tests against measurement (in arXiv:1505.05245 and arXiv:2007.11150), r²SCAN put the d states of Zn and Cd 1.6 to 3.2 eV too high.", "Energies are from the valence-band top, and states are counted down to −12 eV, or −17 for Cd 4d, Ga 4s, Ga 4p and Se 4p. A shell may have gaps between its marks, so its centre is a mean and needn't be a level. Weight in a distant band can pull a mark far out, and the centre too.", "The shares of the highest filled and the lowest empty state are means over any states that are degenerate with them. Those within 0.3 eV can differ, since a flatter band nearby can outweigh that state.", "The rest of the states lies in shells that aren't named, such as most elements' outer s, or in no orbital, as between the atoms. At the lowest empty state it is so large that the named shells are a poor description. Most metals' empty p shells aren't projected on, so their neighbours' counts and shares take in part of that weight.", "These states are calculated without spin–orbit coupling, which would split Se 4p.", "The remaining notes are on the crystal's structure and ground state.", "r²SCAN+rVV10 puts Cu's and Ag's filled d levels too high, so such a compound's gap is typically 0.6 to 1.1 eV too narrow, and can close."], "caution": "The crystal's structure or ground state is in some doubt; see the notes after the results.", "structure": {"cell": {"a": 15.322, "b": 4.169, "c": 7.362, "beta": 115.85}, "sites": [["Ag", "2a", 0, 0, 0], ["Cd", "2a", 0.2301, 0, 0.8917], ["Cd", "2a", 0.7533, 0, 0.4414], ["Ga", "2a", 0.4923, 0, 0.4619], ["Se", "2a", 0.0377, 0, 0.6782], ["Se", "2a", 0.3154, 0, 0.3036], ["Se", "2a", 0.5635, 0, 0.2344], ["Se", "2a", 0.8103, 0, 0.8243]], "relaxed_in": "r²SCAN+rVV10", "starting_structure": "a calculated one from the Materials Project"}, "values": {"filled_shells": {"Ag 4d": {"electrons_per_atom": 9.8, "centre_eV": -3.34, "lower_mark_eV": -4.4, "upper_mark_eV": -1.4}, "Cd 4d": {"electrons_per_atom": 10.0, "centre_eV": -8.53, "lower_mark_eV": -8.7, "upper_mark_eV": -8.2}, "Ga 4s": {"electrons_per_atom": 1.1, "centre_eV": -7.68, "lower_mark_eV": -13.9, "upper_mark_eV": -5.1}, "Ga 4p": {"electrons_per_atom": 1.7, "centre_eV": null, "lower_mark_eV": null, "upper_mark_eV": -2.4}, "Se 4p": {"electrons_per_atom": 4.9, "centre_eV": -2.89, "lower_mark_eV": -5.5, "upper_mark_eV": -1.0}}, "shares_within_0.3_eV_of_the_valence_band_top_percent": {"Se 4p": 72, "Ag 4d": 22, "Ga 4p": 1, "Cd 4d": 1, "the rest": 3}, "shares_within_0.3_eV_of_the_conduction_band_bottom_percent": {"Se 4p": 27, "Ga 4s": 26, "Ga 4p": 6, "Ag 4d": 4, "the rest": 37}, "shares_of_the_highest_filled_state_percent": {"Se 4p": 76, "Ag 4d": 21, "Cd 4d": 1, "the rest": 2}, "shares_of_the_lowest_empty_state_percent": {"Ga 4s": 27, "Se 4p": 17, "Ga 4p": 5, "Ag 4d": 3, "the rest": 47}}, "ground_state": {"method": "r²SCAN+rVV10", "program": "our DFT code", "energy_above_hull_meV_per_atom": 50, "magnetic_order": "none"}, "notes_on_the_results": {"notes": ["Part of Ga 4p lies far down, among the s bands, which pull its lower mark down to −13.4 eV, and can pull its centre too, which comes out at −6.27 eV, so neither is given as a value.", "The remaining notes are on the crystal's structure and ground state.", "Another structure of this formula, one from Alexandria in space group I-42m, lies 48 meV per atom below the crystal."]}, "run_times": {"this_property": ["Our DFT code, r²SCAN+rVV10 single point with density of states (8 atoms, 320 k-points, 1,764-point k-mesh for the density of states): 90 s on 16 vCPUs (AMD EPYC)."]}}